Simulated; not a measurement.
{"formula": "La3AlO6", "space_group": "Cmc2_1", "property": "Seebeck coefficient against doping and temperature", "of": {"carriers": "holes"}, "method": {"name": "Boltzmann equation at a constant relaxation time, on r²SCAN's bands with spin–orbit coupling", "program": "The DFT code and BoltzTraP2 26.3.1"}, "notes": ["BoltzTraP2 interpolated the bands from 68 k-points that symmetry leaves distinct, and misses further points near the edges by about 3 meV.", "Each mass is that of one parabolic band with as many holes and the same conductivity or Seebeck coefficient.", "The values without an axis are for grains of all orientations side by side.", "While one sign of carrier conducts, the coefficient depends on how the relaxation time changes with energy, and not on its length. The second set of values has scattering in proportion to the density of states, which in doped crystals missed measurements by more, nearly always falling short, and sometimes had the wrong sign.", "Doping only moves the Fermi level in the static crystal's bands, which is crude at 10²¹ per cm³. Phonon drag and polarons are left out, and whether the crystal can be so doped or so heated isn't calculated.", "The remaining notes are on the crystal's structure and ground state.", "The gap in r²SCAN is typically 20 to 30% too narrow, by our tests."], "caution": "Some of these results are doubtful; see the notes after them.", "structure": {"cell": {"a": 9.367, "b": 11.782, "c": 5.637}, "sites": [["La", "4a", 0, 0.1062, 0], ["La", "8b", 0.1929, 0.3924, 0.0357], ["Al", "4a", 0, 0.307, 0.5763], ["O", "4a", 0, 0.2875, 0.2642], ["O", "4a", 0, 0.4487, 0.6876], ["O", "8b", 0.147, 0.2418, 0.726], ["O", "8b", 0.159, 0.0107, 0.2715]], "relaxed_in": "r²SCAN", "starting_structure": "a calculated one from the Materials Project"}, "values": {"net_doping_per_cm3": [1e+18, 1e+19, 1e+20, 1e+21], "seebeck_coefficient_microvolt_per_K": {"300 K": [682, 484, 287, 105], "600 K": [768, 569, 372, 181], "900 K": [820, 622, 424, 229]}, "seebeck_coefficient_with_scattering_by_density_of_states_microvolt_per_K": {"300 K": [627, 429, 233, 52], "600 K": [714, 516, 318, 125], "900 K": [768, 570, 372, 176]}, "seebeck_coefficient_by_axis_microvolt_per_K": {"a": {"300 K": [681, 483, 286, 108], "600 K": [780, 581, 384, 197], "900 K": [838, 640, 442, 249]}, "b": {"300 K": [676, 477, 280, 99], "600 K": [767, 569, 372, 183], "900 K": [825, 627, 429, 236]}, "c": {"300 K": [685, 486, 290, 106], "600 K": [763, 565, 367, 174], "900 K": [810, 612, 414, 218]}}, "conductivity_over_relaxation_time_1e18_per_ohm_m_s": {"300 K": [0.0077, 0.077, 0.75, 5.5], "600 K": [0.0041, 0.041, 0.41, 3.4], "900 K": [0.0027, 0.027, 0.26, 2.4]}, "conductivity_over_relaxation_time_by_axis_1e18_per_ohm_m_s": {"a": {"300 K": [0.0049, 0.049, 0.47, 3.3], "600 K": [0.0027, 0.027, 0.27, 2.3], "900 K": [0.0019, 0.019, 0.19, 1.7]}, "b": {"300 K": [0.0053, 0.053, 0.51, 3.5], "600 K": [0.0027, 0.027, 0.27, 2.3], "900 K": [0.0018, 0.018, 0.18, 1.6]}, "c": {"300 K": [0.013, 0.13, 1.3, 9.5], "600 K": [0.007, 0.069, 0.68, 5.8], "900 K": [0.0043, 0.043, 0.43, 3.8]}}, "fermi_level_below_the_valence_band_top_eV": {"300 K": [-0.15, -0.09, -0.03, 0.05], "600 K": [-0.37, -0.25, -0.13, 0.0], "900 K": [-0.61, -0.43, -0.25, -0.07]}, "conductivity_mass_in_electron_masses": {"300 K": [3.6, 3.6, 3.8, 5.2], "600 K": [6.8, 6.8, 7.0, 8.2], "900 K": [11, 11, 11, 12]}, "seebeck_mass_in_electron_masses": {"300 K": [4.3, 4.3, 4.3, 3.8], "600 K": [4.2, 4.2, 4.2, 4.1], "900 K": [4.2, 4.2, 4.2, 4.1]}, "highest_power_factor_over_relaxation_time_1e10_W_per_m_K2_s": {"300 K": 8.0, "600 K": 11, "900 K": 13}, "doping_at_that_power_factor_per_cm3": {"300 K": 4e+20, "600 K": 9e+20, "900 K": 1e+21}, "seebeck_coefficient_at_that_power_factor_microvolt_per_K": {"300 K": 182, "600 K": 187, "900 K": 229}, "gap_of_these_bands_eV": 4.72}, "ground_state": {"method": "r²SCAN", "program": "dft", "energy_above_hull_meV_per_atom": 23, "magnetic_order": "none"}, "notes_on_the_results": {"notes": ["The bands have a gap of 4.72 eV, against a gap of 4.72 eV without spin–orbit coupling. r²SCAN puts empty f bands too low and filled ones too high, so these results would be unreliable if the narrow f bands of La lay near a band edge, which this calculation doesn't tell.", "Within 0.3 eV of their top, the valence bands have maxima at the zone-boundary point k = (0, 1, 0) (one valley), at Γ (one valley), at the zone-boundary point k = (0, 0, 0.5) (one valley, 0.16 eV lower), at a point near k = (0.46, 0, 0) (one valley, with one spin, 0.19 eV lower) and further off at other points. Here k is in the reciprocal axes of the conventional cell. Valleys with a barrier of under 15 meV between them count as one. Where the coupling parts the spins, a valley that is named for a point may lie beside it.", "The highest power factor is sought among the dopings of 10¹⁷ to 10²¹ per cm³ that give the coefficient the carriers' own sign, and leave the Fermi level within 0.5 eV of the gap. At 900 K it is still rising at one of those limits."], "on_the_method": {"known_error": "In our only tests with gaps over 1 eV in r²SCAN, on three oxides and TiCoSb, whose gaps reach 2.2 eV, it fell short of all 14 measured coefficients, typically by a third."}}, "run_times": {"this_property": ["r²SCAN+SOC single point with band energies, 2 runs (20 atoms, 32 k-points): 49 s (bands at 27 k-points) and 2.1 min (bands at 65 k-points) on 16 vCPUs (AMD EPYC).", "BoltzTraP2, band interpolation and Boltzmann transport (20 atoms, 66 bands, 68 irreducible k-points): 9 s on 4 vCPUs (AMD EPYC).", "BoltzTraP2, band interpolation and search for valleys (20 atoms, 66 bands, 68 irreducible k-points): 2 s on 4 vCPUs (AMD EPYC).", "Together these used 47 vCPU-minutes."]}}